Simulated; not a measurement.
{"formula": "Ga3Al2P3S3", "space_group": "Pmm2", "property": "point defect", "of": {"defect": "N on S's site", "site": ["S", "2h", 0.5, 0.3362, 0.7348]}, "method": {"name": "r²SCAN supercell at one k-point, searched from several starting structures in PBEsol, corrected for its size, and set against HSE06's band edges", "program": "VASP 6.6.1, with our DFT code for the band edges and the permittivity, and pydefect 0.10.1 for the correction", "known_error": "Twenty-four acceptors' levels were 0.26 eV from measured ones on average, and mostly too deep, and localised holes were up to 0.8 eV too deep; formation energies were 0.5 eV off for Schottky and Frenkel pairs, nearly all in halides, and a like calculation of neutral oxygen vacancies was 0.8 eV off."}, "notes": ["Charges from +1 to −1 were calculated, in a supercell of 66 atoms whose images lie 10.8 Å apart. There, at one mean-value k-point, away from Γ, VASP relaxed nine defect structures with PBEsol, and then, with r²SCAN, the best at each charge that the defect held. A relaxation stops, often at its first step in the second functional, once it is predicted to gain under 4 meV more in the first or 8 meV in the second, and that gain is counted. One that runs out of steps may have up to 50 meV left. The size correction (after Kumagai and Oba) uses a static permittivity of 8.6 to 10.1 by axis. Of two sites it is on the one that is lowest at a charge of −1, by 1.22 eV in PBEsol. Its other charges were started only there, and on another site its levels may differ.", "N₂ is taken as no richer than at 1000 K and 1 bar, and all else is at 0 K.", "The remaining notes are on the crystal's structure and ground state.", "The gap in r²SCAN is typically 20 to 30% too narrow, by our tests."], "caution": "Some of these results are doubtful; see the notes after them.", "values": {"host_band_gap_eV": 2.67, "stable_charges": [0, -1], "further_charges_may_be_stable": true, "transition_levels": [{"charges": "0/-1", "above_valence_band_eV": 0.79, "below_conduction_band_eV": 1.88, "kind": "hole localised at the defect"}], "formation_energy_with_fermi_level_at_valence_band_top_eV": {"0": 2.21, "-1": 3.0}, "formation_energy_with_fermi_level_in_mid_gap_eV": 1.67, "growth_for_these_energies": {"favours_the_defect": "most", "chemical_potentials_from_elements_at_0_K_eV": {"N": -1.17, "S": -0.68}, "in_equilibrium_with": ["the phases into which the crystal would decompose, in its place", "elemental P", "solid Al₂S₃ from the Materials Project", "solid GaP from the Materials Project", "solid AlN from the Materials Project", "solid GaAlS₃ (structure by analogy)"]}, "unpaired_electrons": {"0": 1, "-1": 0}, "capture_of_a_carrier": {"charge_before": 0, "captures": "electron", "zero_phonon_line_eV": 1.88, "relaxation_energy_eV": 0.66, "mean_phonon_energy_meV": 40, "huang_rhys_factor": 16.6, "classical_barrier_to_nonradiative_capture_eV": 0.57, "emission_peak_if_radiative_eV": 1.22, "emission_width_at_300_K_eV": 0.47}}, "structure": {"cell": {"a": 3.784, "b": 11.364, "c": 5.423}, "sites": [["Ga", "1a", 0, 0, 0], ["Ga", "2h", 0.5, 0.1678, 0.492], ["Al", "2g", 0, 0.344, 0.9824], ["P", "1c", 0.5, 0, 0.7445], ["P", "2g", 0, 0.1737, 0.2393], ["S", "1b", 0, 0.5, 0.2175], ["S", "2h", 0.5, 0.3362, 0.7348]], "relaxed_in": "r²SCAN", "starting_structure": "a calculated one, made by putting other elements into a structure from the Materials Project or the Crystallography Open Database and relaxing it with the learned potential PET-OMat"}, "ground_state": {"method": "r²SCAN", "program": "our DFT code", "energy_above_hull_meV_per_atom": 37, "magnetic_order": "none"}, "notes_on_the_results": {"notes": ["Aligned by the mean electrostatic potential, HSE06's valence-band top lies 0.35 eV below r²SCAN's, and its conduction-band bottom 0.11 eV above r²SCAN's, whose gap is 2.21 eV with the supercell's settings. Unless it is said below, a deep level stays put while those edges move, so its depth changes by that edge's shift.", "At the level (0/−1) the hole is localised on a pair of S that were 3.71 Å apart. Its energy is taken from the orbital that it empties, in the distorted cell with that orbital filled, since r²SCAN would spread it out, and moves with the valence-band top from r²SCAN to HSE06. It isn't known whether the defect can turn positive, since no starting structure put a second hole into the first one's distortion.", "At a charge of −1, it has 2 Al at 1.84 Å and 1 Ga at 1.91 Å, where S had 1 Ga at 2.32 Å and 2 Al at 2.32 Å, and lies 0.5 Å off the site. At a charge of 0 the defect has the localised hole. It is shared by two S, which close from 3.71 to 3.06 Å and hold 45% of its orbital each.", "These energies put the crystal 37 meV per atom above its competing phases of other formulas, so it is taken as level with them, which narrows the chemical potentials' range or fixes them.", "At a charge of 0 the defect can capture an electron from the conduction-band bottom, which frees 1.88 eV. The atoms then move, by 3.0 amu^½ Å in mass-weighted distance, and give 0.66 eV to phonons, so the emission peaks at 1.22 eV. Of that relaxation, 0.08 eV is the correction for the cell's size, mostly for the ions' polarisation beyond it. The motion and its forces are only those within the cell. By the forces that set off that motion, the phonons' mean energy is 40 meV, and so the Huang–Rhys factor is 17. That makes the band 0.38 eV wide at half its height in the cold, and 0.47 eV at 300 K. The two states' parabolas cross 0.57 eV up, which is the classical barrier to capture without light. Any error in HSE06's gap passes into these energies. Stiff modes rule the phonons' mean energy, so the Huang–Rhys factor is a lower bound. In our tests in GaN, this method's emission peaks were 0.15 to 0.9 eV too low.", "Only the nearest neighbours are listed, so longer bonds may be left out. HSE06 often makes so wide a gap too narrow, by a few tenths of an eV or, in the widest, by over 2 eV, so levels may lie further from one edge or both than is given, and one just inside the true gap may be missed. The edges' error also passes into the formation energies of charged states, and of those with a shallow or localised carrier."]}, "run_times": {"this_property": ["Our DFT code, r²SCAN single point (11 atoms, 40 k-points): 10 s on 4 vCPUs (Intel Xeon).", "Our DFT code, HSE06 single point with band energies (11 atoms, 36 k-points, bands at 4 k-points): 73 s on 16 vCPUs (Intel Xeon).", "Our DFT code, r²SCAN single point with band energies (11 atoms, 96 k-points, bands at 4 k-points): 18 s on 4 vCPUs (Intel Xeon).", "Our DFT code, r²SCAN DFPT Γ-point phonons, permittivity and Born charges with their ground state (11 atoms, 64 k-points, further k-points of its own for the field's response): 59 s on 16 vCPUs (Intel Xeon).", "pydefect, finite-size charge corrections, 16 runs: 2 to 4 s each on 4 vCPUs (AMD EPYC), summing to 46 s.", "Its runs, timed or not, include those on the perfect crystal, and any on an element, but not those behind its hull of competing phases."]}}